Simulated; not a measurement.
{"formula": "NiTi2(PO4)3", "space_group": "R-3c", "property": "lattice thermal conductivity", "of": {"temperature_K": 300}, "method": {"name": "harmonic phonons by finite displacements in r²SCAN+U", "program": "Our DFT code for the forces and phonopy 4.13 for the interpolation, with our own scripts for the force constants and sums", "known_error": "In our tests of r²SCAN, 11 of 136 crystals with a measured structure had an imaginary mode, and in 7 crystals whose lowest mode was at 20i to 73i cm⁻¹, VASP's lay within 9 cm⁻¹ of it."}, "notes": ["The remaining notes are on the crystal's structure and ground state.", "In our tests on oxides, the gap in r²SCAN with a U missed measured ones by 0.5 eV on average, and was about as often too wide as too narrow.", "r²SCAN+U can choose the wrong magnetic order, or give one to a crystal that really has none."], "caution": "Some of these results are doubtful; see the notes after them.", "values": {"conductivity_W_per_m_K": null}, "structure": {"cell": {"a": 8.594, "c": 20.403}, "sites": [["Ni", "6b", 0, 0, 0], ["Ti", "12c", 0, 0, 0.1436], ["P", "18e", 0.2965, 0, 0.25], ["O", "36f", 0.0092, 0.1993, 0.311], ["O", "36f", 0.0158, 0.1819, 0.9254]], "relaxed_in": "r²SCAN+U (U = 2.4 eV on Ni and 1.4 eV on Ti)", "starting_structure": "a calculated one from the Materials Project"}, "ground_state": {"method": "r²SCAN+U", "program": "our DFT code", "energy_above_hull_meV_per_atom": 28, "magnetic_order": "ferromagnetic", "kind_of_order_is_decided_in_this_method": false}, "notes_on_the_results": {"notes": ["No conductivity was calculated, since the Boltzmann equation needs every phonon to be real.", "With so small a gap the electrons are smeared by 0.15 eV, as a metal's are, which can put some of them across it.", "There are imaginary modes at 4 of the 4 wavevectors that were calculated. The lowest calculated mode is 253i cm⁻¹ at Γ. It has 91% of its kinetic energy on O. O moves furthest. So the crystal, as calculated, would distort at 0 K.", "The remaining notes are on the crystal's structure and ground state.", "The lowest calculated mixture of competing phases rests on the fitted energy of Ni, with which that metal's compounds are usually off by 0.1 eV for each of its atoms, and seldom by over 0.3. Alloys and other metal-rich compounds of Ni are left out in r²SCAN+U, and one of them might lower the mixture.", "The magnetic order is undecided, since the lowest states are too close to rank with confidence."]}, "run_times": {"this_property": ["Our DFT code, r²SCAN+U single point, 88 runs (spin-polarised): from 43 s (36 atoms, 128 k-points) to 11 min (72 atoms, 64 k-points) on 16 vCPUs, summing to 9.0 h.", "phonopy, phonon spectrum and thermal properties from given force constants (36 atoms): 2 s on 4 vCPUs (AMD EPYC).", "phonopy, phonon density of states from given force constants (36 atoms): 1 s on 4 vCPUs (AMD EPYC).", "Together these used 144 vCPU-hours."]}}